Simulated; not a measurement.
{"material": "P6₃/mmc Pt₂Si₃(0001) on P6₃/mmc Re(0001)", "family": "joints between two conductors", "design": {"substrate": "Re", "film": "Pt2Si3", "fit": 1}, "method": "One abrupt interface between two stoichiometric slabs in vacuum, at 0 K, with the film strained to the substrate. Indices are on the axes of each space group's standard setting. Each crystal was relaxed beforehand in r²SCAN+rVV10 in VASP. The learned potential PET-MAD ranked its faces and endings, and with D3 chose the arrangement, and but for magnetic metals and some other magnets set the film's thinning and inner displacements and each slab's far face, which DFT holds as they are. r²SCAN+rVV10 in our DFT code (PAW, 480 eV, dipole correction) relaxed up to 6 Å on each side of the interface, and the same atoms of each slab alone, for up to three pairs of endings. The values are those of the pair with the highest work of separation less the cost of its two cuts, which is the potential's less what the bare slabs gain in DFT.", "check_against_measurements": {"summary": "The works were compared with published values for 30 pairs. The 6 pairs of solid elements, whose values rest on estimated surface energies, were 0.27 J/m² off (root mean square), but the 24 of a metal on a carbide, nitride or boride, mostly measured as liquid drops and then raised by 28% (the median by which the solid metals' calculated surface energies exceed their liquids' measured surface tensions), were 1.3 J/m² too high on average, and their differences hardly beat predicting none (1.15 against 1.26 J/m²). The work functions of 41 faces, nearly all of elements, were 0.31 eV off, and 0.11 eV too low on average. Works between other compounds, and the distance, are unchecked. About a fifth of the library was added after this comparison: most of its magnets, ordered alloys and semimetals, every crystal of over 24 atoms, and those with Pr, Nd or a noble gas.", "properties": {"work of separation": {"bar": "missed, with an error in a change of 1.18 J/m², against a bar of 0.45 and 1.44 for predicting no change", "least_change_taken_as_resolved": "1.45 J/m²"}, "contact potential": {"bar": "missed, with an error in a change of 0.41 eV, against a bar of 0.30 and 0.82 for predicting no change", "least_change_taken_as_resolved": "0.45 eV"}}}, "warnings": ["Nothing tests whether the two crystals would react, or whether this interface could be grown. Other faces, endings or oxygen contents can give very different values."], "substrate": {"formula": "Re", "space_group": "P6_3/mmc", "lattice_lengths_A": [2.751, 2.751, 4.448], "face": "(0001)", "cells_in_the_ending": 1, "outer_planes_before_relaxing": "Re, Re at 2.2 Å", "bare_work_function_eV": 5.1}, "film": {"formula": "Pt2Si3", "space_group": "P6_3/mmc", "lattice_lengths_A": [3.903, 3.903, 12.003], "face": "(0001)", "cells_in_the_ending": 1, "outer_planes_before_relaxing": "Si, Pt at 0.9 Å, Si at 2.2 Å", "note": "The lattice lengths are the unstrained crystal's, and the bare levels the strained film's.", "bare_work_function_eV": 4.5}, "fit": "7 cells of Pt₂Si₃(0001) on 13 of Re(0001), with [1-540] along [7-5-20], in 85.2 Å² and 148 atoms; the film is strained by −3.9% and −3.9% in the plane and +3.3% along its normal", "values": {"work_of_separation_J_per_m2": 4.05, "shortest_distance_across_A": 2.35, "contact_potential_eV": -0.6}, "standard_errors": {}, "definitions": {"work_of_separation_J_per_m2": "The energy to part the interface into two relaxed slabs, with the film still strained.", "shortest_distance_across_A": "The shortest distance between an atom of the substrate and one of the film.", "contact_potential_eV": "The film's work function less the substrate's, on the bare faces that join."}, "search": ["the learned potential PET-MAD, with D3's dispersion, relaxed 48 placings of 3 pairs of endings, and has a work of separation of 4.53 J/m² for this one", "Re ends, before relaxing and in one cell of its face, in Re, Re at 2.2 Å", "Pt₂Si₃ ends, before relaxing and in one cell of its face, in Si, Pt at 0.9 Å, Si at 2.2 Å"], "other_endings": ["in the same DFT with Pt₂Si₃ ending in Si, Pt at 1.4 Å, Si at 2.2 Å, which ranks 0.26 J/m² behind: contact potential −0.99 eV and work of separation 4.13 J/m² (its joined cell's furthest atom, of Pt, moved 0.61 Å)", "in the same DFT with Pt₂Si₃ ending in Pt, Si at 0.9 Å, Si at 2.4 Å, which ranks 0.70 J/m² behind: contact potential −0.39 eV and work of separation 3.48 J/m² (its joined cell's furthest atom, of Si, moved 1.45 Å; less sure, for a rearranged joined cell and a rearranged bare slab)"], "bonding": "shortest distance across 2.35 Å (Si–Re, the film's atom first); contacts within 1.17 times their covalent radii and 0.7 Å of both atoms' shortest: Si–Re 24.6 per nm² at 2.35–2.89 Å, Pt–Re 11.7 per nm² at 3.04–3.31 Å", "structure": {"cell_A": [[-2.751, 9.53, 0.0], [-6.877, -7.147, 0.0], [0.0, 0.0, 38.4]], "symbols": "Re Re Re Re Re Re Re Re Re Re Re Re Re Re Re Re Re Re Re Re Re Re Re Re Re Re Re Re Re Re Re Re Re Re Re Re Re Re Re Re Re Re Re Re Re Re Re Re Re Re Re Re Re Re Re Re Re Re Re Re Re Re Re Re Re Re Re Re Re Re Re Re Re Re Re Re Re Re Si Pt Si Pt Si Si Pt Si Pt Si Si Pt Si Pt Si Si Pt Si Pt Si Si Pt Si Pt Si Si Pt Si Pt Si Si Pt Si Pt Si Si Pt Si Pt Si Si Pt Si Pt Si Si Pt Si Pt Si Si Pt Si Pt Si Si Pt Si Pt Si Si Pt Si Pt Si Si Pt Si Pt Si", "substrate_atoms": 78, "positions_from_the_learned_potential_A": [[-5.5, -3.18, 7.32], [-4.13, -3.97, 9.44], [-5.5, -3.18, 11.7], [-4.14, -3.95, 13.95], [-5.5, -3.18, 16.38], [-4.03, -4.02, 18.47], [-6.88, -0.79, 7.32], [-5.5, -1.59, 9.44], [-6.88, -0.79, 11.7], [-5.51, -1.61, 13.95], [-6.87, -0.81, 16.24], [-5.51, -1.49, 18.47], [-8.25, 1.59, 7.32], [-6.88, 0.79, 9.44], [-8.25, 1.59, 11.7], [-6.89, 0.77, 13.91], [-8.28, 1.59, 16.15], [-6.89, 0.9, 18.25], [-4.13, -0.79, 7.32], [-2.75, -1.59, 9.44], [-4.13, -0.79, 11.7], [-2.75, -1.59, 13.92], [-4.15, -0.82, 16.18], [-2.75, -1.53, 18.34], [-5.5, 1.59, 7.32], [-4.13, 0.79, 9.44], [-5.5, 1.59, 11.7], [-4.13, 0.78, 13.89], [-5.51, 1.59, 16.07], [-4.16, 0.89, 18.24], [-6.88, 3.97, 7.32], [-5.5, 3.18, 9.44], [-6.88, 3.97, 11.7], [-5.51, 3.18, 13.89], [-6.88, 4.0, 16.18], [-5.39, 3.16, 18.23], [-2.75, 1.59, 7.32], [-1.38, 0.79, 9.44], [-2.75, 1.59, 11.7], [-1.35, 0.79, 13.91], [-2.74, 1.57, 16.07], [-1.45, 0.72, 18.25], [-4.13, 3.97, 7.32], [-2.75, 3.18, 9.44], [-4.13, 3.97, 11.7], [-2.74, 3.18, 13.89], [-4.12, 3.98, 16.08], [-2.81, 3.09, 18.23], [-5.5, 6.35, 7.32], [-4.13, 5.56, 9.44], [-5.5, 6.35, 11.7], [-4.13, 5.58, 13.91], [-5.51, 6.35, 16.24], [-4.02, 5.52, 18.25], [-6.88, -5.56, 7.32], [-8.25, 3.18, 9.44], [-6.88, -5.56, 11.7], [-8.25, 3.18, 13.92], [-6.87, -5.55, 16.24], [-8.2, 3.15, 18.34], [-1.38, 3.97, 7.32], [-6.88, -3.97, 9.44], [-1.38, 3.97, 11.7], [-6.85, -3.97, 13.95], [-1.34, 3.96, 16.17], [-6.96, -4.03, 18.47], [-2.75, 6.35, 7.32], [-8.25, -1.59, 9.44], [-2.75, 6.35, 11.7], [-8.25, -1.59, 13.92], [-2.73, 6.37, 16.15], [-8.3, -1.63, 18.34], [-1.38, -0.79, 7.32], [-2.75, 7.94, 9.44], [-1.38, -0.79, 11.7], [-2.75, 7.94, 13.89], [-1.37, -0.82, 16.15], [-2.75, 7.94, 18.34], [-4.12, 2.36, 31.08], [-2.35, 3.61, 30.22], [-4.31, 4.52, 28.84], [-2.34, 3.61, 27.45], [-4.11, 2.36, 26.45], [-2.41, 3.6, 24.98], [-4.1, 2.35, 23.78], [-4.29, 4.55, 22.15], [-4.12, 2.38, 20.87], [-2.08, 3.93, 20.32], [-5.69, -1.04, 31.08], [-3.92, 0.2, 30.22], [-5.88, 1.11, 28.84], [-3.92, 0.2, 27.45], [-5.68, -1.04, 26.45], [-3.9, 0.28, 24.98], [-5.73, -1.0, 24.15], [-5.91, 1.14, 22.16], [-5.52, -1.24, 21.52], [-3.81, -0.16, 20.33], [-1.96, -0.7, 31.08], [-0.19, 0.54, 30.22], [-2.15, 1.45, 28.84], [-0.18, 0.55, 27.45], [-1.95, -0.7, 26.45], [-6.96, -6.69, 25.0], [-1.92, -0.56, 23.87], [-2.15, 1.44, 22.16], [-1.55, -0.7, 20.95], [-6.93, -6.09, 20.22], [-7.26, -4.45, 31.08], [-5.49, -3.2, 30.22], [-7.45, -2.29, 28.84], [-5.49, -3.2, 27.45], [-7.25, -4.45, 26.45], [-5.49, -3.2, 24.99], [-7.27, -4.52, 24.14], [-7.48, -2.24, 22.95], [-7.17, -4.17, 21.52], [-5.5, -3.18, 20.18], [-6.28, 5.42, 31.08], [-4.51, 6.67, 30.22], [-3.72, -1.95, 28.84], [-4.51, 6.67, 27.45], [-6.27, 5.42, 26.45], [-4.48, 6.8, 25.0], [-6.2, 5.44, 24.14], [-3.67, -1.95, 22.93], [-6.55, 5.4, 21.52], [-5.01, 6.57, 20.22], [-2.55, 5.76, 31.08], [-7.65, -0.14, 30.22], [-2.74, 7.92, 28.84], [-7.65, -0.14, 27.45], [-2.54, 5.76, 26.45], [-7.77, -0.17, 25.0], [-2.69, 5.73, 23.86], [-2.74, 7.93, 22.74], [-2.74, 6.15, 20.93], [-7.3, -0.48, 20.22], [-7.85, 2.02, 31.08], [-6.08, 3.27, 30.22], [-5.29, -5.35, 28.84], [-6.08, 3.27, 27.45], [-7.84, 2.02, 26.45], [-6.02, 3.21, 24.97], [-7.73, 1.92, 23.86], [-5.32, -5.4, 22.92], [-8.07, 1.7, 20.94], [-6.48, 3.38, 20.33]], "relaxed_positions_A": [[-5.5, -3.18, 7.32], [-4.13, -3.97, 9.44], [-5.5, -3.18, 11.7], [-4.15, -3.97, 13.88], [-5.49, -3.18, 16.34], [-4.06, -4.02, 18.46], [-6.88, -0.79, 7.32], [-5.5, -1.59, 9.44], [-6.88, -0.79, 11.7], [-5.51, -1.61, 13.88], [-6.86, -0.81, 16.22], [-5.5, -1.52, 18.46], [-8.25, 1.59, 7.32], [-6.88, 0.79, 9.44], [-8.25, 1.59, 11.7], [-6.89, 0.77, 13.86], [-8.26, 1.59, 16.15], [-6.9, 0.88, 18.24], [-4.13, -0.79, 7.32], [-2.75, -1.59, 9.44], [-4.13, -0.79, 11.7], [-2.76, -1.59, 13.86], [-4.14, -0.83, 16.18], [-2.74, -1.56, 18.29], [-5.5, 1.59, 7.32], [-4.13, 0.79, 9.44], [-5.5, 1.59, 11.7], [-4.14, 0.78, 13.85], [-5.52, 1.58, 16.09], [-4.17, 0.86, 18.18], [-6.88, 3.97, 7.32], [-5.5, 3.18, 9.44], [-6.88, 3.97, 11.7], [-5.52, 3.17, 13.85], [-6.88, 3.99, 16.18], [-5.4, 3.16, 18.19], [-2.75, 1.59, 7.32], [-1.38, 0.79, 9.44], [-2.75, 1.59, 11.7], [-1.36, 0.79, 13.86], [-2.74, 1.55, 16.09], [-1.44, 0.71, 18.24], [-4.13, 3.97, 7.32], [-2.75, 3.18, 9.44], [-4.13, 3.97, 11.7], [-2.75, 3.17, 13.85], [-4.11, 3.98, 16.08], [-2.8, 3.08, 18.18], [-5.5, 6.35, 7.32], [-4.13, 5.56, 9.44], [-5.5, 6.35, 11.7], [-4.14, 5.57, 13.86], [-5.51, 6.34, 16.22], [-4.03, 5.52, 18.24], [-6.88, -5.56, 7.32], [-8.25, 3.18, 9.44], [-6.88, -5.56, 11.7], [-8.26, 3.18, 13.86], [-6.87, -5.55, 16.22], [-8.22, 3.14, 18.29], [-1.38, 3.97, 7.32], [-6.88, -3.97, 9.44], [-1.38, 3.97, 11.7], [-6.87, -3.98, 13.88], [-1.34, 3.96, 16.18], [-6.94, -4.01, 18.46], [-2.75, 6.35, 7.32], [-8.25, -1.59, 9.44], [-2.75, 6.35, 11.7], [-8.26, -1.6, 13.86], [-2.73, 6.36, 16.15], [-8.29, -1.62, 18.3], [-1.38, -0.79, 7.32], [-2.75, 7.94, 9.44], [-1.38, -0.79, 11.7], [-2.76, 7.94, 13.86], [-1.36, -0.82, 16.15], [-2.75, 7.92, 18.25], [-4.18, 2.42, 31.05], [-2.41, 3.66, 30.2], [-4.37, 4.57, 28.82], [-2.41, 3.66, 27.43], [-4.18, 2.42, 26.43], [-2.48, 3.64, 24.96], [-4.21, 2.44, 23.76], [-4.29, 4.5, 22.3], [-4.12, 2.34, 20.87], [-2.13, 3.88, 20.28], [-5.75, -0.99, 31.05], [-3.99, 0.26, 30.2], [-5.95, 1.17, 28.82], [-3.98, 0.26, 27.43], [-5.75, -0.99, 26.43], [-4.03, 0.31, 24.94], [-5.89, -0.92, 24.07], [-5.93, 1.18, 22.3], [-5.48, -1.13, 21.48], [-3.75, -0.13, 20.28], [-2.02, -0.65, 31.05], [-0.25, 0.6, 30.2], [-2.21, 1.51, 28.82], [-0.25, 0.6, 27.43], [-2.01, -0.65, 26.43], [-7.1, -6.58, 24.99], [-2.03, -0.54, 23.89], [-2.22, 1.45, 22.29], [-1.57, -0.74, 21.0], [-6.93, -6.16, 20.23], [-7.33, -4.39, 31.05], [-5.56, -3.14, 30.2], [-7.52, -2.24, 28.82], [-5.55, -3.14, 27.43], [-7.32, -4.39, 26.43], [-5.57, -3.11, 24.96], [-7.35, -4.43, 24.1], [-7.57, -2.08, 22.56], [-7.26, -4.23, 21.49], [-5.5, -3.18, 20.28], [-6.34, 5.48, 31.05], [-4.57, 6.73, 30.2], [-3.78, -1.9, 28.82], [-4.57, 6.73, 27.43], [-6.34, 5.48, 26.43], [-4.53, 6.83, 24.99], [-6.29, 5.58, 24.1], [-3.52, -1.94, 22.58], [-6.46, 5.32, 21.48], [-4.93, 6.57, 20.24], [-2.61, 5.82, 31.05], [-7.72, -0.08, 30.2], [-2.8, 7.98, 28.82], [-7.71, -0.08, 27.43], [-2.6, 5.82, 26.43], [-7.81, -0.05, 25.01], [-2.65, 5.8, 23.91], [-2.76, 7.98, 22.77], [-2.68, 6.05, 21.04], [-7.34, -0.46, 20.24], [-7.92, 2.08, 31.05], [-6.15, 3.32, 30.2], [-5.36, -5.3, 28.82], [-6.14, 3.32, 27.43], [-7.91, 2.07, 26.43], [-6.1, 3.34, 24.95], [-7.87, 2.09, 23.91], [-5.39, -5.34, 22.77], [-8.04, 1.71, 21.01], [-6.47, 3.32, 20.29]], "largest_force_eV_per_A": 0.046}, "run_times": ["structure search with the learned potential PET-MAD and D3 (148 atoms): 427 s on 16 vCPUs (AMD EPYC).", "r²SCAN+rVV10 relaxation of a slab in our DFT code, 7 runs (70 to 148 atoms): 32 to 836 s each on 16 vCPUs (AMD EPYC, Intel Xeon).", "r²SCAN+rVV10 single point of a slab in our DFT code, 7 runs (70 to 148 atoms): 28 to 653 s each on 16 vCPUs (AMD EPYC, Intel Xeon)."]}